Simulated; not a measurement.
{"formula": "TlCrO3", "space_group": "Pnma", "property": "magnetocrystalline anisotropy and orbital moments", "method": {"name": "r²SCAN with spin–orbit coupling, in the projected form, by second variation, without the spins' canting", "program": "dft", "known_error": "On insulators with first-row d³ or high-spin d⁵ ions in our tests, it missed the measured anisotropy by up to 0.35 meV per magnetic atom. On eight of those in the DFT code, second variation missed by up to 0.13 meV, which was half of that crystal's measured value, and gave the wrong sign for one with a tiny anisotropy. r²SCAN has no unique form for spins that can tilt. On 60 random magnets with small cells, in the DFT code but with older PAW data and coarser k-meshes, the spin–orbit part in its multicollinear form, which we trust less, differed from the projected form's by a median of 21%, and had the other sign for 6."}, "notes": ["In the calculated order, spins are opposed in all of the Cr–Cr pairs at 3.80 Å and in none at 3.84 Å. The real crystal's pattern can be another.", "Spin–orbit coupling is added to the collinear state by second variation. In r²SCAN the spin moments within atomic spheres are Cr ±2.37 μB. This calculation leaves out the U, so its moments and gap differ from the ground state's. Without spin–orbit coupling, and on a rough k-mesh, the gap is about 0.2 eV.", "The anisotropy is for 0 K, and includes the dipolar energy. We haven't tested the orbital moments against measurements.", "The remaining notes are on the crystal's structure and ground state.", "In our tests on oxides, the gap in r²SCAN with a U missed measured ones by 0.5 eV on average, and was about as often too wide as too narrow.", "r²SCAN+U can choose the wrong magnetic order, or give one to a crystal that really has none."], "caution": "Some of these results are doubtful; see the notes after them.", "values": {"anisotropy_constant_MJ_per_m3": 0.065, "anisotropy_energy_meV_per_magnetic_atom": 0.023, "easy_axis": "b", "hard_axis": "a", "direction_is_clear_of_the_known_error": false, "orbital_moments_μB": {"spins along b": {"Cr": -0.024}, "spins along c": {"Cr": -0.024}}}, "structure": {"cell": {"a": 5.43, "b": 7.675, "c": 5.323}, "sites": [["Tl", "4c", 0.0477, 0.25, 0.4853], ["Cr", "4a", 0, 0, 0], ["O", "4c", 0.4525, 0.25, 0.6068], ["O", "8d", 0.2014, 0.5571, 0.699]], "relaxed_in": "r²SCAN+U (U = 1 eV on Cr)", "starting_structure": "a calculated one from the Materials Project"}, "ground_state": {"method": "r²SCAN+U", "program": "dft", "energy_above_hull_meV_per_atom": 50, "magnetic_order": "antiferromagnetic"}, "notes_on_the_results": {"notes": ["The easiest direction comes out as b. Spins along c cost 0.0225 meV per magnetic atom more, and along a, the hardest, 0.0340. The barrier between the first two is K = 0.065 MJ/m³. K is less than semilocal functionals usually miss by in an insulator, so which direction is easier isn't settled.", "In meV per magnetic atom, the energy along c less that along b is made of −0.0050 from spin–orbit coupling in second variation and +0.0276 from the dipolar fields between the atoms (without a sample's shape). Half the change in each element's spin–orbit energy is Tl −0.0061, Cr +0.0017, O −0.0005. That splits what two elements cause together equally between them, and would add up to the first part if second order were exact.", "Orbital moments are means over a site's atoms, projected on orthogonalised (Löwdin) atomic orbitals, in second variation, and positive where parallel to the atom's spin.", "The dipolar part is summed over the spin density of the run without spin–orbit coupling. It leaves out each atom's field on itself, taking an atom to be all the points that lie nearest to it. With touching spheres as the atoms, it would be +0.0288 meV per magnetic atom, in place of +0.0276.", "In its projected form, r²SCAN sees the spin density only along the direction that is being tested, so a tilt of the spins away from that direction has no exchange field. Symmetry lets the spins cant when they lie along some of these directions. The projected form leaves out the energy of that canting, which can exceed the whole anisotropy, and reverse its sign. Second variation in the multicollinear form, which includes canting but can also give an ion a false anisotropy, above all one of spin ½, would make the whole energy along c less that along b +0.0249 meV per magnetic atom, in place of +0.0225.", "The finest k-mesh has 512 points, with a smearing of 0.05 eV. The directions are compared by their free energies at that smearing. The PAW data and the cutoff, of 594 eV, are the defaults of the DFT code."]}, "run_times": {"this_property": ["r²SCAN single point (20 atoms, 64 k-points, spin-polarised): 42 s on 4 vCPUs (Intel Xeon).", "NumPy and SciPy, dipolar sum over the spin density: 18 s on 4 vCPUs (Intel Xeon).", "r²SCAN single point with force-theorem magnetic anisotropy, continued from the converged state, 3 runs (20 atoms, 64 k-points, spin-polarised): from 73 s to 5.8 min (512-point k-mesh for the non-self-consistent bands) on 4 vCPUs (Intel Xeon), summing to 11 min.", "Together these used 48 vCPU-minutes."]}}